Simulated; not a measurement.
{"formula": "Nb2CoPt", "space_group": "P4/mmm", "property": "electric field gradients and quadrupole couplings", "method": {"name": "r²SCAN", "program": "dft", "known_error": "These runs use the DFT code's usual PAW data, as the ground state did."}, "notes": ["The gradients are for atoms at rest. Vzz is the tensor's principal value of largest size. A coupling is the size of eQVzz/h, for the isotope's tabulated quadrupole moment Q (Stone, IAEA, INDC(NDS)-0833, 2021).", "Spin–orbit coupling is left out, which can move the gradients at and beside Pt. In our tests it moved some heavy elements' by next to nothing, and Bi's in Bi₂Se₃ by over half.", "We haven't compared a gradient at Pt with measurement, so the known error doesn't cover it.", "The gradients are those of the magnetic state, whose order, uneven filling of the orbitals or slight distortion can give a site a gradient or an asymmetry that the structure's symmetry forbids. Where it makes a site's atoms differ, the largest is given. An NQR line leaves out the hyperfine field of that order, which would split it.", "The remaining notes are on the crystal's structure and ground state.", "r²SCAN puts the magnetic metals Cr, Fe and Co too low in energy beside many of their compounds, so one that has been made can seem unstable, most of all where that element is among its competing phases.", "r²SCAN can give a metal moments that are too large, or that the real one lacks, and can choose the wrong order."], "caution": "Some of these results are doubtful; see the notes after them.", "structure": {"cell": {"a": 3.966, "c": 3.914}, "sites": [["Nb", "2e", 0, 0.5, 0.5], ["Co", "1a", 0, 0, 0], ["Pt", "1c", 0.5, 0.5, 0]], "relaxed_in": "r²SCAN", "starting_structure": "a calculated one from the Alexandria database"}, "values": {"sites": {"Nb": {"Vzz_1e21_V_per_m2": 2.18, "asymmetry": 0.62, "isotope": "93Nb", "quadrupole_coupling_size_MHz": 16.8, "highest_NQR_line_MHz": 2.72}, "Co": {"Vzz_1e21_V_per_m2": 0.4, "asymmetry": 0.0, "isotope": "59Co", "quadrupole_coupling_size_MHz": 4.11, "highest_NQR_line_MHz": 0.881}, "Pt": {"Vzz_1e21_V_per_m2": -6.45, "asymmetry": 0.0, "Vzz_axis": "along c"}}}, "ground_state": {"method": "r²SCAN", "program": "dft", "energy_above_hull_meV_per_atom": 56, "magnetic_order": "antiferromagnetic"}, "notes_on_the_results": {"notes": ["By Löwdin's projections in the DFT code, Pt's d orbitals hold 8.82 electrons, and dxy + dx²−y² − (dxz + dyz)/2 − dz² is +0.07, with z along the axis of Vzz. These counts move charge from anions to cations, so they compare only between sites with like neighbours, and to about 0.03 electron. A positive imbalance makes Vzz more positive, but uneven p orbitals, which aren't counted, often outweigh it.", "The gradient at Pt is what is left of large parts that cancel.", "At Nb and Co, a coarser mesh of k-points may change the gradient by up to a quarter, or by 0.04 × 10²¹ V/m² where it is small."]}, "run_times": {"this_property": ["r²SCAN single point with electric field gradients (8 atoms, 3,150 k-points, spin-polarised): 48 s on 16 vCPUs (Intel Xeon).", "r²SCAN single point with electric field gradients on a coarser k-mesh as a check (8 atoms, 1,536 k-points, spin-polarised): 82 s on 4 vCPUs (Intel Xeon).", "r²SCAN single point (8 atoms, 810 k-points, spin-polarised): 72 s on 4 vCPUs (Intel Xeon).", "Together these used 23 vCPU-minutes."]}}